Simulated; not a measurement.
{"formula": "Cs2RbCoF6", "space_group": "Immm", "property": "refractive index and optical absorption", "method": {"name": "r²SCAN+U by independent particles, moved to HSE06's gap, without excitons, local fields, phonons or spin–orbit coupling", "program": "dft", "known_error": "We have no test on magnets, and in our tests on 54 other crystals with direct gaps over 1.2 eV, it missed the refractive index measured below the gap by 3% on average."}, "notes": ["In a magnet one shift for all transitions is crude, and those within an ion's own shell, which colour many such crystals, are missing.", "The onsets share the error of HSE06's gap. In our tests on 44 magnetic insulators of 3d metals, HSE06 missed the measured gap, mostly an edge of absorption, by 0.7 eV on average, and was usually too wide.", "The remaining notes are on the crystal's structure and ground state.", "In our tests on five chlorides and bromides, the gap in r²SCAN with a U was up to 1.5 eV too narrow. We have tested no fluoride, whose gap may be several eV too narrow.", "r²SCAN+U can choose the wrong magnetic order, or give one to a crystal that really has none.", "With a U, an order of the d orbitals can distort a crystal far more than it really does."], "caution": "Some of these results are doubtful; see the notes after them.", "values": {"refractive_index_at_long_wavelengths": 1.53, "electronic_permittivity": 2.33, "refractive_index_at_589_nm": 1.54, "refractive_index_at_589_nm_by_polarisation": {"along a": 1.55, "along b": 1.55, "along c": 1.53}, "abbe_number": 50, "onset_of_direct_absorption_at_1_per_μm_eV": 4.25, "onset_above_band_gap_eV": 0.08, "onset_of_direct_absorption_at_10_per_μm_eV": 5.32, "direct_absorption_at_589_nm_per_μm": 0, "efficiency_of_an_ideal_solar_cell_0.5_μm_thick_by_direct_absorption_percent": 0.0}, "structure": {"cell": {"a": 6.453, "b": 6.498, "c": 9.23}, "sites": [["Cs", "4i", 0, 0, 0.2504], ["Rb", "2b", 0, 0.5, 0.5], ["Co", "2d", 0.5, 0, 0.5], ["F", "4j", 0.5, 0, 0.2888], ["F", "8n", 0.2064, 0.2888, 0]], "relaxed_in": "r²SCAN+U (U = 2.3 eV on Co)", "starting_structure": "a calculated one from the Open Quantum Materials Database"}, "ground_state": {"method": "r²SCAN+U", "program": "dft", "energy_above_hull_meV_per_atom": 0, "magnetic_order": "antiferromagnetic"}, "notes_on_the_results": {"notes": ["Every transition is moved up by 1.59 eV, which makes the least direct gap 4.19 eV, as in HSE06. That is also its band gap, to within 0.02 eV.", "The transition across r²SCAN+U's least direct gap is forbidden or nearly so: its Kane energy 2|p|²/m is under 0.01 eV. No transition at that point up to 3.0 eV higher has a mean Kane energy of 1 eV.", "Some polarisation reaches 1 per μm at 4.23 eV, but from 4.41 to 5.15 eV none does, and only at 5.26 eV do they all. By axis, it is first reached at 4.39 eV along a, 5.23 eV along b and 4.23 eV along c. In between, the strongest absorption falls back to 0.00 per μm, at 4.76 eV.", "Up to 11 eV, the mean ε₂, smoothed by 0.1 eV, has peaks of 1.6 at 5.5 eV, 0.91 at 6.6 eV, 2.2 at 7.9 eV and 0.91 at 8.9 eV.", "The order of its spins splits polarisations that the given structure makes alike, so the spread of the onsets is unsure, and the birefringence may owe something to that order.", "A weaker band lies below the main absorption, and the onset at 1 per μm may be either's.", "The remaining notes are on the crystal's structure and ground state.", "The crystal's structure is within 0.1 Å of space group Fm-3m.", "The crystal's relaxation began in space group Fm-3m with 10 atoms in the primitive cell, and didn't keep that symmetry."]}, "run_times": {"this_property": ["HSE06 single point with band energies (20 atoms, 24 k-points, bands at 3 k-points, spin-polarised): 91 s on 16 vCPUs (Intel Xeon).", "r²SCAN+U single point with independent-particle optics (20 atoms, 108 k-points, 172 bands, k·p interpolation between the k-points, spin-polarised): 2.3 min on 16 vCPUs (Intel Xeon).", "r²SCAN+U single point with independent-particle optics (20 atoms, 108 k-points, 1 k-point for the optics, 46 empty bands, spin-polarised): 44 s on 16 vCPUs (Intel Xeon).", "Together these used 72 vCPU-minutes."]}}